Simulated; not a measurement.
{"formula": "Sr2SnGe2", "space_group": "P4/mbm", "property": "orbital make-up of the electronic states", "method": {"name": "r²SCAN, with Löwdin's projections of the states", "program": "our DFT code", "known_error": "In our tests on 61 crystals, our DFT code and VASP agreed within 0.05 eV on a centre and 1 point on a share nine times in ten, but another choice of orbitals often changes a share by 10 to 60% of itself, and typically moves a centre by 0.1 eV, or by 0.3 for an early metal's d and 0.7 for a metal's p."}, "notes": ["Our DFT code projects the states on free atoms' orbitals, made orthogonal by Löwdin's method, and our own script averages over energy, so counts and shares are approximate.", "A shell's centre is the mean energy of the middle 80% of its filled states, over all its element's atoms, and its marks are the means around their 10% and 90% points. Its count includes its share of the bonds, so a formally empty shell has one too.", "Energies are from the Fermi level, and states are counted down to −17 eV. A shell may have gaps between its marks, so its centre is a mean and needn't be a level. Weight in a distant band can pull a mark far out, and the centre too.", "Densities of states are of both spins, and are converged to about 5%, except beside narrow peaks and in dips. Those at the Fermi level are averaged over about 0.1 eV, so beside a steep edge they take in its tail.", "The rest of the states lies in shells that aren't named, such as most elements' outer s, or in no orbital, as between the atoms. Most metals' empty p shells aren't projected on, so their neighbours' counts and shares take in part of that weight.", "The empty d shell of Sr is projected on for the shares, and not for the counts.", "The d shell of Sr is wide enough to take in part of the neighbours' states, so its weight at the Fermi level can be too high.", "These states are calculated without spin–orbit coupling, which would split Sn 5p."], "caution": "The crystal's structure or ground state is in some doubt; see the notes after the results.", "structure": {"cell": {"a": 7.664, "c": 4.727}, "sites": [["Sr", "4g", 0.1797, 0.6797, 0], ["Sn", "2b", 0, 0, 0.5], ["Ge", "4h", 0.3845, 0.8845, 0.5]], "relaxed_in": "r²SCAN", "starting_structure": "a calculated one from the Alexandria database"}, "values": {"filled_shells": {"Sn 5s": {"electrons_per_atom": 1.7, "centre_eV": -6.75, "lower_mark_eV": -8.8, "upper_mark_eV": -2.4}, "Sn 5p": {"electrons_per_atom": 2.9, "centre_eV": -2.09, "lower_mark_eV": -5.9, "upper_mark_eV": -0.6}, "Ge 4s": {"electrons_per_atom": 1.6, "centre_eV": -8.02, "lower_mark_eV": -9.9, "upper_mark_eV": -4.0}, "Ge 4p": {"electrons_per_atom": 3.3, "centre_eV": -1.98, "lower_mark_eV": -5.7, "upper_mark_eV": -0.4}}, "states_at_the_fermi_level_per_eV_per_atom": 0.43, "mean_states_per_eV_per_atom_in_ranges_from_the_fermi_level": {"−1.5 to 0 eV": 0.59, "−0.3 to 0 eV": 0.48, "0 to 0.3 eV": 0.37, "0 to 1.5 eV": 0.32}, "shares_at_the_fermi_level_percent": {"Ge 4p": 48, "Sr 4d": 25, "Sn 5p": 14, "Sn 5s": 6, "Ge 4s": 5, "the rest": 3}, "states_at_the_fermi_level_per_eV_per_atom_of_its_element": {"Sr 4d": 0.26, "Sn 5s": 0.13, "Sn 5p": 0.29, "Ge 4s": 0.049, "Ge 4p": 0.51}}, "ground_state": {"method": "r²SCAN", "program": "our DFT code", "energy_above_hull_meV_per_atom": 50, "magnetic_order": "none"}, "notes_on_the_results": {"notes": ["Within 1.5 eV of the Fermi level the density of states, per eV and atom and averaged over about 0.1 eV, is highest (0.83) at the lower end of that range. Within 1.5 eV of the Fermi level it is lowest (0.21) at +0.65 eV.", "The remaining notes are on the crystal's structure and ground state.", "Another structure of this formula, one built by analogy with a form of Sr₂PbGe₂, in space group Cmmm, lies 14 meV per atom below the crystal."]}, "run_times": {"this_property": ["Our DFT code, r²SCAN single point with density of states, 2 runs (10 atoms, 200 k-points, 1,134-point k-mesh for the density of states): 21 s each on 16 vCPUs (AMD EPYC).", "Of these, the runs added for the analysis of the shells (methods run: r²SCAN) used 5.6 vCPU-minutes.", "Of these, the runs added for the analysis of the Fermi level (methods run: r²SCAN) used 5.6 vCPU-minutes.", "A calculation may also rest on runs that weren't added for it."]}}